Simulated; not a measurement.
{"formula": "SrZnSbF", "space_group": "P4/nmm", "property": "electronic permittivity and Born charges", "method": {"name": "HSE06 perturbation theory, with the ions held, on the structure from r²SCAN", "program": "dft", "known_error": "In our tests of HSE06 on 19 crystals without moments, the electronic permittivity was typically 2% from the measured one, and at worst 35% too low."}, "notes": ["The indices and the reflectance, at normal incidence, hold well below the gap and above the vibrations, and the polarisability is by Clausius and Mossotti's relation. A single permittivity is a mean over directions, and the single index and the reflectance follow from the mean electronic permittivity. The principal indices are listed lowest first, and the birefringence is their spread.", "Tensors have x along a and y in the plane of a and b, and a Born tensor is that of the atom at its site's listed position, with a row for each direction of the field.", "The structure's stability wasn't tested in HSE06.", "The remaining notes are on the crystal's structure and ground state.", "With spin–orbit coupling a gap in r²SCAN is usually too narrow, so it needn't be nearer the real one than the gap without."], "caution": "Some of these results are doubtful; see the notes after them.", "values": {"electronic_permittivity": 7.83, "refractive_index": 2.8, "principal_refractive_indices": [2.245, 3.037, 3.037], "birefringence": 0.791, "reflectance_below_the_gap": 0.224, "electronic_polarisability_Å3_per_formula_unit": 14.5, "electronic_permittivity_tensor": [[9.22, 0, 0], [0, 9.22, 0], [0, 0, 5.04]], "born_charges_e": [{"site": "Sr", "mean": 3.02, "tensor": [[2.7, 0, 0], [0, 2.7, 0], [0, 0, 3.64]]}, {"site": "Zn", "mean": 1.64, "tensor": [[2.18, 0, 0], [0, 2.18, 0], [0, 0, 0.56]]}, {"site": "Sb", "mean": -2.73, "tensor": [[-3.37, 0, 0], [0, -3.37, 0], [0, 0, -1.46]]}, {"site": "F", "mean": -1.92, "tensor": [[-1.51, 0, 0], [0, -1.51, 0], [0, 0, -2.73]]}]}, "structure": {"origin_choice": 2, "cell": {"a": 4.295, "c": 9.472}, "sites": [["Sr", "2c", 0.25, 0.25, 0.3619], ["Zn", "2a", 0.75, 0.25, 0], ["Sb", "2c", 0.25, 0.25, 0.8228], ["F", "2b", 0.75, 0.25, 0.5]], "relaxed_in": "r²SCAN", "starting_structure": "a calculated one from the Materials Project"}, "ground_state": {"method": "r²SCAN", "program": "dft", "energy_above_hull_meV_per_atom": 0, "magnetic_order": "none"}, "notes_on_the_results": {"notes": ["Where the gap without exact exchange is narrow or closed, as it is here, HSE06's electronic permittivity can be far off.", "Spin–orbit coupling closes the gap in r²SCAN, so these values, which leave it out, may be far off.", "The remaining notes are on the crystal's structure and ground state.", "In r²SCAN, a gap as narrow as this crystal's is often half the real one, or less."]}, "run_times": {"this_property": ["HSE06 single point (8 atoms, 75 k-points): 40 s on 16 vCPUs (AMD EPYC).", "HSE06 DFPT permittivity and Born charges with their ground state (8 atoms, 75 k-points, 1,176-point k-mesh for the field's response in a reduced basis, 18-point k-mesh for the exact exchange in that response): 8.7 min on 32 vCPUs (AMD EPYC).", "Together these used 4.8 vCPU-hours."]}}